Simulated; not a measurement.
{"formula": "Cs2PtBr6", "space_group": "Fm-3m", "property": "lattice thermal conductivity", "of": {"temperature_K": 300}, "method": {"name": "the phonons' Boltzmann equation with three-phonon, four-phonon and isotope scattering, and wave-like tunnelling between branches, on forces from r²SCAN+rVV10", "program": "The DFT code, phono3py 4.13 and FourPhonon 1.3, with our own scripts for the force constants", "known_error": "In our test of r²SCAN near 300 K on 7 crystals with such strongly damped phonons, it was typically a factor of 1.4 from the measured value, and mostly too low."}, "notes": ["The crystal is taken as perfectly ordered, and any mixing of its elements on one kind of site, as in a solid solution, would usually lower the conductivity, and greatly if their masses differ widely.", "The conductivity is a mean over directions, for the perfect lattice as it is at 0 K, whether or not that survives to this temperature.", "The force constants were fitted to the forces in 56 randomly displaced supercells, with Born charges found by perturbation theory with r²SCAN.", "The strongest bonds set the cubic forces' share, which says little of a loosely held atom.", "The carriers' medians are weighted by the heat that each mode carries, and that of the free path needn't be the product of the other two. These medians follow whichever modes still carry the heat, so more scattering can raise them.", "Branches are counted from the lowest at each wavevector.", "The phonons' mesh has 1,331 wavevectors, and a listed mode's share of the heat is that of all its equivalent wavevectors together. The modes nearest Γ also stand for the longer waves that the mesh misses, so their shares, and those of the lowest frequencies, depend on the mesh.", "Tunnelling between branches is in the conductivity, and is left out of the shares of the heat and of the medians.", "Wavevectors q are in the reciprocal axes of the conventional cell.", "The values leave out spin–orbit coupling.", "The remaining notes are on the crystal's structure and ground state.", "In our tests on compounds of Rh, Ir, Pd, Pt or Au with oxygen or a halogen, the gap in r²SCAN+rVV10 was typically 30 to 50% narrower than HSE06's, which may itself be too wide."], "caution": "Some of these results are doubtful; see the notes after them.", "structure": {"cell": {"a": 10.586}, "sites": [["Cs", "8c", 0.25, 0.25, 0.25], ["Pt", "4a", 0, 0, 0], ["Br", "24e", 0.2353, 0, 0]], "relaxed_in": "r²SCAN+rVV10", "starting_structure": "a calculated one from the Materials Project"}, "values": {"conductivity_W_per_m_K": 0.62, "isotopically_pure_conductivity_W_per_m_K": 0.62, "conductivity_in_100_nm_grains_W_per_m_K": 0.53, "frequency_below_which_heat_is_carried_in_100_nm_grains_cm-1": {"50%": 27, "90%": 48}, "percent_of_heat_by_the_lowest_three_branches_in_100_nm_grains": 87, "lattice_thermal_diffusivity_mm2_per_s": 0.51, "isochoric_heat_capacity_MJ_per_m3_K": 1.22, "heat_carriers": {"median_free_path_nm": 12, "median_speed_km_per_s": 1.3, "median_lifetime_ps": 8.7, "percent_of_heat_capacity_that_carries_half_the_heat": 1.7}, "frequency_below_which_heat_is_carried_cm-1": {"50%": 26, "90%": 45}, "percent_of_heat_by_frequency_cm-1": {"0 to 10": 8, "10 to 20": 25, "20 to 30": 29, "30 to 40": 24, "40 to 50": 5, "50 to 60": 3, "60 to 70": 2, "over 70": 3}, "percent_of_heat_by_branch": {"1": 28, "2": 29, "3": 32, "4": 1, "5": 2, "6": 0, "7 to 27": 8}, "modes_that_carry_the_most_heat": [{"branch": 3, "at": "q = (1/11, 1/11, 1/11)", "equivalent_wavevectors": 8, "frequency_cm-1": 12, "speed_km_per_s": 2.4, "lifetime_ps": 29, "percent_of_heat": 4.4}, {"branch": 3, "at": "q = (3/11, 1/11, 1/11)", "equivalent_wavevectors": 24, "frequency_cm-1": 21, "speed_km_per_s": 2.1, "lifetime_ps": 15, "percent_of_heat": 4.0}, {"branch": 3, "at": "q = (2/11, 0, 0)", "equivalent_wavevectors": 6, "frequency_cm-1": 12, "speed_km_per_s": 2.1, "lifetime_ps": 40, "percent_of_heat": 3.4}, {"branch": 2, "at": "q = (1/11, 1/11, 1/11)", "equivalent_wavevectors": 8, "frequency_cm-1": 6, "speed_km_per_s": 1.2, "lifetime_ps": 55, "percent_of_heat": 2.2}, {"branch": 1, "at": "q = (1/11, 1/11, 1/11)", "equivalent_wavevectors": 8, "frequency_cm-1": 6, "speed_km_per_s": 1.2, "lifetime_ps": 55, "percent_of_heat": 2.2}, {"branch": 1, "at": "q = (3/11, 1/11, 1/11)", "equivalent_wavevectors": 24, "frequency_cm-1": 12, "speed_km_per_s": 1.4, "lifetime_ps": 18, "percent_of_heat": 2.1}, {"branch": 3, "at": "q = (2/11, 2/11, 0)", "equivalent_wavevectors": 12, "frequency_cm-1": 18, "speed_km_per_s": 2.2, "lifetime_ps": 13, "percent_of_heat": 1.9}, {"branch": 3, "at": "q = (5/11, 3/11, 1/11)", "equivalent_wavevectors": 48, "frequency_cm-1": 35, "speed_km_per_s": 1.6, "lifetime_ps": 6.7, "percent_of_heat": 1.9}], "heat_capacity_weighted_anharmonic_linewidth_percent_of_frequency": 4.1, "cubic_forces_at_classical_thermal_displacements_percent_of_harmonic": 22, "four_phonon_percent_of_heat_carrying_phonons_scattering": 14, "tunnelling_percent_of_conductivity": 11}, "ground_state": {"method": "r²SCAN+rVV10", "program": "dft", "energy_above_hull_meV_per_atom": 0, "magnetic_order": "none"}, "notes_on_the_results": {"notes": ["The conductivity would be 19% higher without four-phonon scattering, and 2% lower in the relaxation-time approximation.", "Our own correction for the longest sound waves, which phono3py's mesh samples poorly, gives 7% of the conductivity.", "The grains' walls are taken to scatter every phonon. The conductivity in grains includes 0.07 W/(m K) of tunnelling, which was calculated again with the walls' scattering added to the modes' widths.", "Tunnelling isn't calculated again for the mean values without four-phonon scattering and with one isotope of each element, but is held at 0.07 W/(m K).", "By the fitted force constants, the lowest optical mode at Γ is 50 cm⁻¹, with 100% of its kinetic energy on Br; and the lowest mode of the waves that double the cell, at L, is 25 cm⁻¹, moving the atoms mostly across the wavevector, with 54% of its kinetic energy on Br, 24% on Pt and 22% on Cs. Under 40 cm⁻¹ the fit can be off by tens of cm⁻¹, and can hide a weak instability. A mode can be low because its atoms are heavy, so these shares needn't show which atom is held most loosely.", "At 300 K its phonons are strongly damped. Heat then also shifts their frequencies, which is left out, and can change the value by a third or more.", "A separate calculation of its harmonic spectrum, by frozen waves, found no imaginary mode at its own wavevectors."]}, "run_times": {"this_property": ["Drawing of randomly displaced supercells: 1 s on 4 vCPUs (AMD EPYC).", "r²SCAN+rVV10 single point, 60 runs: from 7 s (27 atoms, 18 k-points) to 19 s (36 atoms, 12 k-points) on 16 vCPUs (AMD EPYC), summing to 13 min.", "r²SCAN DFPT permittivity and Born charges with their ground state (9 atoms, 5×5×5 k-mesh, further k-points of its own for the field's response): 10 s on 16 vCPUs (AMD EPYC).", "phono3py and FourPhonon, phonon Boltzmann transport with three-phonon scattering and randomly sampled four-phonon processes, after a fit of force constants to given forces (9 atoms, 1,331 three-phonon q-points): 82 s on 16 vCPUs (Intel Xeon).", "Together these used 3.9 vCPU-hours."]}}